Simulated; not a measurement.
{"formula": "MoOF2", "space_group": "Immm", "property": "plasma frequency and Fermi velocity", "method": {"name": "r²SCAN+U+rVV10 (U = 2.7 eV on Mo)", "program": "The DFT code and BoltzTraP2 26.3.1", "known_error": "In our tests on 28 metals, its plasma frequencies missed the measured ones by 13% in the median and were mostly too high, most of all in the magnets Fe and FeSn, at 1.7 and 2.6 times the measured."}, "notes": ["BoltzTraP2 interpolated the bands from 1437 irreducible k-points. The sums over the Fermi surface are at 300 K, without spin–orbit coupling. The plasma frequency is Drude's, unscreened. All electrons are taken to have one mean free path λ, which isn't calculated. Correlations that make electrons heavier are left out.", "These figures depend on the U, and this method can leave a real Mott insulator metallic.", "These are the figures of the magnetic order that is given, and can change much with that order.", "The remaining notes are on the crystal's structure and ground state.", "r²SCAN+U+rVV10 can choose the wrong magnetic order, or give one to a crystal that really has none."], "caution": "Some of these results are doubtful; see the notes after them.", "values": {"plasma_frequency_eV": 4.05, "rms_fermi_velocity_1e5_m_per_s": 8.88, "resistivity_times_mean_free_path_1e-16_ohm_m2": 26.5, "lowest_plasma_frequency_eV": 0.02, "highest_plasma_frequency_eV": 7.01, "resistivity_times_mean_free_path_along_best_axis_1e-16_ohm_m2": 8.85, "resistivity_times_mean_free_path_along_worst_axis_1e-16_ohm_m2": null}, "structure": {"cell": {"a": 3.274, "b": 3.778, "c": 8.376}, "sites": [["Mo", "2a", 0, 0, 0], ["O", "2d", 0.5, 0, 0.5], ["F", "4j", 0.5, 0, 0.1511]], "relaxed_in": "r²SCAN+U+rVV10 (U = 2.7 eV on Mo)", "starting_structure": "a calculated one from the Open Quantum Materials Database"}, "ground_state": {"method": "r²SCAN+U+rVV10", "program": "dft", "energy_above_hull_meV_per_atom": 86, "magnetic_order": "antiferromagnetic", "kind_of_order_is_decided_in_this_method": false}, "notes_on_the_results": {"notes": ["The plasma frequency is 7.01 eV along b, 0.25 along a and 0.02 along c, with a root mean square of 4.05. On their own k-mesh, these sums have 0.10 states per eV and atom at the Fermi level.", "The resistivity times λ is 8.85 × 10⁻¹⁶ Ω m² along b, 6800 along a and over 100000 along c, with a harmonic mean of 26.5. A product of over 999 isn't given as a value, since it is only rough, and the k-mesh's noise can make it far too low.", "A plasma frequency under 0.2 eV may be mostly the k-mesh's noise.", "Its free electrons move almost only along one direction. Such a metal often opens a gap by a Peierls distortion, which needs a larger cell or less symmetry than the relaxation allows.", "The remaining notes are on the crystal's structure and ground state.", "The crystal's relaxation began in space group C2/m with 8 atoms in the primitive cell, and ended within 0.03 Å of the higher symmetry of space group Immm.", "Another structure of this formula, one from our own calculations in space group Pbam, lies 7 meV per atom below the crystal.", "The magnetic order is undecided, since the states that were compared may fill their orbitals differently.", "A U works against bonds between atoms of Mo or W, and favours moments in their place. In this crystal, atoms of Mo or W have moments, and their polyhedra share edges or faces. Not all such neighbours really bond. But if these do, their moments, their couplings and the gap may be false, and a form with shorter bonds may be more stable. An oxide may also seem much more stable than it is: of 36 with such moments, the U lowered the energy above the hull in 28, and by over 100 meV per atom in 11.", "The crystal comes out as a metal with its U, which suits insulators: a U favours moments, and an order of charges or orbitals that would open a gap can be missed."]}, "run_times": {"this_property": ["r²SCAN+U+rVV10 single point with band energies, 6 runs (8 atoms, 858 k-points, spin-polarised): from 12 s (bands at 198 k-points) to 21 s (bands at 718 k-points) on 16 vCPUs (AMD EPYC), summing to 1.7 min.", "BoltzTraP2, band interpolation and Boltzmann transport, 3 runs (8 atoms, 4 bands): from 6 s (198 irreducible k-points) to 17 s (1,437 irreducible k-points) on 4 vCPUs (AMD EPYC), summing to 30 s.", "Together these used 30 vCPU-minutes."]}}